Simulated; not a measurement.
{"formula": "AgCuS", "space_group": "Pnma", "property": "surface energy and band edges", "of": {"face": "(0 0 1)", "termination": "Cu, with Ag at 0.13 Å beneath it as cut"}, "method": {"name": "r²SCAN on a slab, with HSE06 for the band edges that are marked so", "program": "dft", "known_error": "In our tests on ten faces, ionisation energies were on average 0.4 eV off in HSE06 and 0.8 in r²SCAN, and up to 1.1 and 1.7 too low (MgO), and seven faces' affinities 0.3 and 0.4 eV off on average, and up to 0.9 and 1.2; the surface energy is untested."}, "notes": ["The slab is bare and stoichiometric. A learned potential (PET-OMat) chose its cut and starting positions, from which r²SCAN relaxed it, with its middle held. A reconstruction may have been missed.", "The remaining notes are on the crystal's structure and ground state.", "A measured crystal that otherwise matches it is reported with a distortion to a lower symmetry, which the calculated one lacks.", "r²SCAN puts Cu's and Ag's filled d levels too high, so such a compound's gap is typically 0.6 to 1.1 eV too narrow, and can close."], "caution": "Some of these results are doubtful; see the notes after them.", "values": {"surface_energy_J_per_m2": 0.46, "ionisation_energy_eV": 4.73, "electron_affinity_eV": 4.08, "ionisation_energy_hse06_eV": 5.34, "electron_affinity_hse06_eV": 4.11, "gap_at_face_eV": 0.65, "tensile_surface_stress_averaged_over_directions_N_per_m": -0.1, "outer_atoms_move_out_from_slab_middle_A": {"Cu": -1.06}}, "structure": {"cell": {"a": 8.156, "b": 3.98, "c": 6.577}, "sites": [["Ag", "4c", 0.0127, 0.25, 0.1787], ["Cu", "4c", 0.24, 0.25, 0.8015], ["S", "4c", 0.2268, 0.25, 0.4519]], "relaxed_in": "r²SCAN", "starting_structure": "a measured one from the Crystallography Open Database", "slab": {"atoms": 36, "thickness_A": 19.7, "surface_cell": {"a": 3.98, "b": 8.16, "gamma": 90.0}}}, "ground_state": {"method": "r²SCAN", "program": "dft", "energy_above_hull_meV_per_atom": 17, "magnetic_order": "none"}, "notes_on_the_results": {"notes": ["Relaxing moves Cu atoms by up to 1.1 Å, so the values are of a face that has rearranged, and may no longer end as it was cut.", "The cut breaks 6.2 Ag–S (2.51 Å) and 6.2 Cu–S (2.30 Å) bonds per nm², besides 12.3 Ag–Cu (2.95 Å) contacts, for the two new faces together.", "Another cut of this face gives 0.45 J/m².", "The remaining notes are on the crystal's structure and ground state.", "The crystal's relaxation began in space group Pmc2_1 with 12 atoms in the primitive cell, and ended within 0.03 Å of the higher symmetry of space group Pnma."]}, "run_times": {"this_property": ["The learned potential PET-OMat, first guess at the structure, which DFT may not use (12 atoms): 6 s on 4 vCPUs (AMD EPYC).", "The learned potential PET-OMat, screening and relaxations of candidate slabs, 3 runs (at most 128 atoms): from 44 s (1 face) to 5.0 min (14 faces) on 16 vCPUs, summing to 6.7 min.", "r²SCAN relaxation in a fixed cell, 8 runs (cell with vacuum): from 22 s (24 atoms, 18 k-points, 4 steps) to 3.0 min (60 atoms, 12 k-points, 6 steps) on 16 vCPUs (Intel Xeon), summing to 9.0 min.", "r²SCAN single point, 8 runs (cell with vacuum): from 15 s (36 atoms, 6 k-points) to 91 s (60 atoms, 20 k-points) on 16 vCPUs (Intel Xeon), summing to 6.4 min.", "r²SCAN single point, 7 runs: from 23 s (12 atoms, 180 k-points) to 54 s (24 atoms, 32 k-points, cell with vacuum) on 4 vCPUs (Intel Xeon), summing to 4.0 min.", "r²SCAN single point with band energies, 4 runs (cell with vacuum): from 69 s (36 atoms, 32 k-points, bands at 26 k-points) to 5.0 min (60 atoms, 20 k-points, bands at 17 k-points) on 16 vCPUs (Intel Xeon), summing to 10 min.", "r²SCAN single point with band energies, 2 runs (12 atoms, bands at 1 k-point): 11 s (72 k-points) and 15 s (108 k-points) on 4 vCPUs (Intel Xeon).", "HSE06 single point with band energies (12 atoms, 72 k-points, bands at 2 k-points): 34 s on 16 vCPUs (AMD EPYC).", "HSE06 single point, 4 runs (cell with vacuum): from 93 s (24 atoms, 10 k-points) to 2.9 min (36 atoms, 6 k-points) on 16 vCPUs (Intel Xeon), summing to 8.8 min.", "Together these used 11 vCPU-hours.", "These runs were for 4 cuts of its faces together."]}}